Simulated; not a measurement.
{"formula": "La2ScZnO", "space_group": "P4/mmm", "property": "electric field gradients and quadrupole couplings", "method": {"name": "r²SCAN", "program": "dft", "known_error": "In our tests on 74 crystals, none a known magnet or with a U, 83 quadrupole couplings lay typically 10% from the measured ones, but small ones can be far off, and in four salts with nearly degenerate d orbitals Fe's Mössbauer splittings were mostly 1.6 to 3 times too large."}, "notes": ["The gradients are for atoms at rest. Vzz is the tensor's principal value of largest size. A coupling is the size of eQVzz/h, for the isotope's tabulated quadrupole moment Q (Stone, IAEA, INDC(NDS)-0833, 2021).", "The gradients are those of the magnetic state, whose order, uneven filling of the orbitals or slight distortion can give a site a gradient or an asymmetry that the structure's symmetry forbids. Where it makes a site's atoms differ, the largest is given. An NQR line leaves out the hyperfine field of that order, which would split it."], "caution": "Some of these results are doubtful; see the notes after them.", "values": {"sites": {"La": {"Vzz_1e21_V_per_m2": -4.1, "asymmetry": 0.31, "isotope": "139La", "quadrupole_coupling_size_MHz": 20.4, "highest_NQR_line_MHz": 4.34}, "Sc": {"Vzz_1e21_V_per_m2": -9.77, "asymmetry": 0.0, "Vzz_axis": "along c (towards a neighbouring O)", "isotope": "45Sc", "quadrupole_coupling_size_MHz": 52.0, "highest_NQR_line_MHz": 11.1}, "Zn": {"Vzz_1e21_V_per_m2": 1.99, "asymmetry": 0.0, "isotope": "67Zn", "quadrupole_coupling_size_MHz": 5.87, "highest_NQR_line_MHz": 1.76}, "O": {"Vzz_1e21_V_per_m2": -2.52, "asymmetry": 0.0, "isotope": "17O", "quadrupole_coupling_size_MHz": 1.56, "highest_NQR_line_MHz": 0.467}}}, "structure": {"cell": {"a": 5.239, "c": 4.159}, "sites": [["La", "2e", 0, 0.5, 0.5], ["Sc", "1a", 0, 0, 0], ["Zn", "1c", 0.5, 0.5, 0], ["O", "1b", 0, 0, 0.5]], "relaxed_in": "r²SCAN", "starting_structure": "a calculated one from the Alexandria database"}, "ground_state": {"method": "r²SCAN", "program": "dft", "energy_above_hull_meV_per_atom": 84, "magnetic_order": "ferromagnetic"}, "notes_on_the_results": {"notes": ["At La, Zn and O, a coarser mesh of k-points may change the gradient by up to a quarter, or by 0.04 × 10²¹ V/m² where it is small.", "The remaining notes are on the crystal's structure and ground state.", "DFT often gives a metal weak moments that the real one lacks, so this one's may not be real."]}, "run_times": {"this_property": ["r²SCAN single point with electric field gradients (5 atoms, 3,328 k-points, spin-polarised): 29 s on 16 vCPUs (AMD EPYC).", "r²SCAN single point with electric field gradients (5 atoms, 1,600 k-points, spin-polarised): 78 s on 4 vCPUs (AMD EPYC).", "Together these used 13 vCPU-minutes."]}}